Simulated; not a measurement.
{"formula": "Fe9Ti7O24", "space_group": "P1", "property": "relaxed structure and formation energy", "method": {"name": "r²SCAN+U (U = 2.5 eV on Fe and 1.4 eV on Ti)", "program": "dft", "known_error": "On oxides and halides with a U in our tests, it missed measured formation enthalpies by 0.03 eV per atom and volumes by 1% on average. Its competing phases and elements may have used any of our builds. Put on one zero, their energies agreed within 0.13 meV per atom in nine of ten, but about one magnetic run in fifty ended in another state."}, "notes": ["A learned potential took the relaxation's first steps, and DFT finished it. No distortion of lower symmetry was looked for, except any that an order of spins or orbitals brings, so the crystal may be unstable against one.", "The hull is built from a list of measured and predicted phases of these elements, in the same method. Most of those were relaxed by a learned potential and then loosely by DFT, which in a few left the potential's cell as it was.", "The energies of the metals with a U, and of O₂, F₂ and Cl₂, each have a shift that is fitted to measured formation enthalpies.", "A label such as Fe1 counts that element's sites, in the structure's order.", "The formation energy is relative to Fe's fitted energy, Ti's fitted energy and O₂'s fitted energy.", "Our list of phases has no other structure of this formula, so none was compared.", "The relaxed crystal is itself among the listed phases, one from the Materials Project.", "In our tests on oxides, the gap in r²SCAN with a U missed measured ones by 0.5 eV on average, and was about as often too wide as too narrow.", "r²SCAN+U can choose the wrong magnetic order, or give one to a crystal that really has none."], "caution": "Some of these results are doubtful; see the notes after them.", "values": {"formation_energy_eV_per_atom": -2.472, "energy_above_hull_meV_per_atom": 9, "band_gap_eV": 1.01, "density_g_per_cm3": 4.81, "volume_Å3_per_atom": 10.54, "magnetic_order": "ferrimagnetic", "kind_of_order_is_decided_in_this_method": false, "net_moment_μB_per_formula_unit": 28.0, "dimensions_of_bonding": 3, "is_polar": true, "nearest_neighbours_Å": {"Ti–O": 1.86, "Fe–O": 1.94}, "neighbours": {"Fe1 and Fe2": "6 O at 1.94 to 2.18 Å [FeO₆ octahedron, uneven bonds, angles 77 to 104°]", "Fe3, Fe4, Fe5, Fe6, Fe7, Fe8 and Fe9": "6 O at 2.01 to 2.24 Å [FeO₆ octahedron, uneven bonds, angles 74 to 108°]", "Ti1, Ti2, Ti3, Ti4, Ti5, Ti6 and Ti7": "6 O at 1.86 to 2.15 Å [TiO₆ octahedron, uneven bonds, angles 77 to 106°]", "O1, O12, O14, O15, O19 and O20": "2 Ti (1 at 1.86 to 1.89 and 1 at 2.08 to 2.15 Å) and 2 Fe at 2.02 to 2.24 Å", "O2, O7 and O24": "3 Fe at 1.94 to 2.13 Å and 1 Ti at 2.03 to 2.06 Å", "O3, O4, O5, O6, O8, O9, O10, O11, O13, O16, O18 and O23": "2 Ti at 1.86 to 2.15 Å and 2 Fe at 2.00 to 2.24 Å", "O17, O21 and O22": "1 Ti at 1.86 to 1.89 Å and 3 Fe at 2.01 to 2.22 Å"}, "shortest_distances_of_other_pairs_Å": {"Fe–Ti": 2.92, "Fe–Fe": 2.94, "Ti–Ti": 2.98}, "lowest_mixture_of_other_formulas": [{"formula": "FeTiO3", "space_group": "P-1", "share_of_atoms": 0.875, "formation_energy_eV_per_atom": -2.592, "structure_is_from": "the Materials Project"}, {"formula": "Fe2O3", "space_group": "R-3c", "share_of_atoms": 0.125, "formation_energy_eV_per_atom": -1.703, "structure_is_from": "the Materials Project"}], "energy_above_that_mixture_meV_per_atom": 9}, "structure": {"cell": {"a": 7.497, "b": 7.541, "c": 8.828, "alpha": 67.05, "beta": 67.07, "gamma": 85.36}, "sites": [["Fe", "1a", 0, 0, 0], ["Fe", "1a", -0.0029, 0.4945, 1.0064], ["Fe", "1a", 0.1786, 0.1866, 0.2116], ["Fe", "1a", 0.2516, 0.2485, 0.5006], ["Fe", "1a", 0.4335, 0.9304, 0.7158], ["Fe", "1a", 0.4955, 0.0006, 0.002], ["Fe", "1a", 0.6861, 0.6862, 0.2099], ["Fe", "1a", 0.7466, 0.7494, 0.5098], ["Fe", "1a", 0.936, 0.4254, 0.7182], ["Ti", "1a", 0.1777, 0.6939, 0.213], ["Ti", "1a", 0.246, 0.7449, 0.5044], ["Ti", "1a", 0.4377, 0.4327, 0.7146], ["Ti", "1a", 0.4951, 0.4988, 0.0085], ["Ti", "1a", 0.6864, 0.1817, 0.2105], ["Ti", "1a", 0.7471, 0.2473, 0.5038], ["Ti", "1a", 0.9383, 0.9351, 0.7119], ["O", "1a", -0.0005, 0.1666, 0.4593], ["O", "1a", 0.0208, 0.1574, 0.7578], ["O", "1a", 0.166, 0.5342, 0.4439], ["O", "1a", 0.1789, 0.5134, 0.7618], ["O", "1a", 0.1868, 0.5091, 0.1106], ["O", "1a", 0.2348, 0.9293, 0.6006], ["O", "1a", 0.2587, 0.9185, 0.9708], ["O", "1a", 0.2597, 0.9014, 0.2765], ["O", "1a", 0.4102, 0.2851, 0.951], ["O", "1a", 0.4329, 0.2681, 0.2515], ["O", "1a", 0.4471, 0.2487, 0.6185], ["O", "1a", 0.4869, 0.6768, 0.1087], ["O", "1a", 0.4991, 0.6673, 0.4724], ["O", "1a", 0.5123, 0.6533, 0.7768], ["O", "1a", 0.664, 0.0354, 0.4426], ["O", "1a", 0.6887, 0.0144, 0.7465], ["O", "1a", 0.6892, 0.0058, 0.109], ["O", "1a", 0.7332, 0.428, 0.6064], ["O", "1a", 0.7498, 0.4254, 0.9676], ["O", "1a", 0.7723, 0.4036, 0.268], ["O", "1a", 0.924, 0.7683, 0.9415], ["O", "1a", 0.9247, 0.7641, 0.2523], ["O", "1a", 0.9421, 0.7454, 0.6175], ["O", "1a", 0.9836, 0.1968, 0.0956]], "relaxed_in": "r²SCAN+U (U = 2.5 eV on Fe and 1.4 eV on Ti)", "before_relaxation": {"source": "a calculated one from the Materials Project", "space_group": "P1", "cell": {"a": 7.57, "b": 7.613, "c": 8.947, "alpha": 67.02, "beta": 67.02, "gamma": 85.69}, "sites": [["Fe", "1a", 0, 0, 0], ["Fe", "1a", 0.0045, 0.5008, 0.9985], ["Fe", "1a", 0.1901, 0.1908, 0.204], ["Fe", "1a", 0.2556, 0.2557, 0.4988], ["Fe", "1a", 0.4405, 0.9389, 0.71], ["Fe", "1a", 0.5032, 0.0049, 0.0006], ["Fe", "1a", 0.6951, 0.6929, 0.206], ["Fe", "1a", 0.7574, 0.7537, 0.5], ["Fe", "1a", 0.9456, 0.438, 0.7079], ["Ti", "1a", 0.1934, 0.6916, 0.2052], ["Ti", "1a", 0.2541, 0.752, 0.4967], ["Ti", "1a", 0.4427, 0.441, 0.707], ["Ti", "1a", 0.5054, 0.5019, 0.0034], ["Ti", "1a", 0.6969, 0.1901, 0.2054], ["Ti", "1a", 0.7595, 0.2565, 0.4967], ["Ti", "1a", 0.9415, 0.9429, 0.7122], ["O", "1a", 0.0085, 0.1749, 0.4606], ["O", "1a", 0.0186, 0.1601, 0.7601], ["O", "1a", 0.1744, 0.5399, 0.4358], ["O", "1a", 0.1924, 0.514, 0.7467], ["O", "1a", 0.2021, 0.5098, 0.1106], ["O", "1a", 0.2542, 0.9314, 0.6038], ["O", "1a", 0.2714, 0.9228, 0.9501], ["O", "1a", 0.2748, 0.9077, 0.2692], ["O", "1a", 0.425, 0.2926, 0.9346], ["O", "1a", 0.441, 0.2707, 0.2425], ["O", "1a", 0.4494, 0.2477, 0.6153], ["O", "1a", 0.499, 0.6845, 0.0976], ["O", "1a", 0.5059, 0.673, 0.4604], ["O", "1a", 0.52, 0.6697, 0.7648], ["O", "1a", 0.6632, 0.0349, 0.4466], ["O", "1a", 0.684, 0.0127, 0.7436], ["O", "1a", 0.6947, 0.009, 0.1125], ["O", "1a", 0.744, 0.437, 0.5965], ["O", "1a", 0.7544, 0.4273, 0.9595], ["O", "1a", 0.7733, 0.4078, 0.2711], ["O", "1a", 0.9223, 0.7818, 0.9388], ["O", "1a", 0.9403, 0.7679, 0.2496], ["O", "1a", 0.9561, 0.7588, 0.6119], ["O", "1a", 0.9909, 0.1904, 0.1015]]}}, "notes_on_the_results": {"notes": ["Through its 6 O, each Fe shares faces with 0 to 1 Fe and 0 to 1 Ti, edges with 0 to 3 Fe and 0 to 3 Ti, and corners with 0 to 9 Fe (Fe–O–Fe 115 to 138°) and 0 to 9 Ti. Through its 6 O, each Ti shares a face with 1 Fe, edges with 0 to 1 Fe and 2 to 3 Ti, and corners with 9 Fe.", "The magnetic order is undecided, since the lowest states are too close to rank with confidence.", "The gap depends on the order: in r²SCAN+U and on the same k-points, another state, with opposed spins and no net moment, has a gap that is 0.05 eV wider.", "Occupations of the d shells' natural orbitals, out of 1 for each spin, with U = 2.5 eV on Fe and 1.4 eV on Ti: Fe1, majority 1.00 × 3, 0.99 × 2 and minority 0.26, 0.25, 0.12, 0.11, 0.10; Fe2, majority 1.00 × 3, 0.99 × 2 and minority 0.25, 0.22, 0.14, 0.12, 0.11; Fe3, majority 1.00 × 2, 0.99 × 3 and minority 0.93, 0.13, 0.09, 0.05, 0.04; Fe4, majority 1.00 × 2, 0.99 × 2, 0.98 and minority 0.96, 0.13, 0.08, 0.04, 0.03. Other sites are left out.", "The electrons with a U may settle in several states, and this is the lowest that a search found in this cell.", "Whether the band gap is direct is left open, since the calculated cell is nearly 4 copies of a smaller one, whose bands it folds together."]}, "run_times": {"relaxation_and_ground_state": ["The learned potential PET-OMat, first guess at the structure, which DFT may not use (40 atoms): 14 s on 4 vCPUs (AMD EPYC).", "r²SCAN+U single point, 2 runs (40 atoms, 3×3×3 k-mesh, spin-polarised): 4.6 to 7.2 min each on 4 vCPUs.", "r²SCAN+U single point, 2 runs (40 atoms, spin-polarised): 4.6 min (100 k-points) and 5.7 min (96 k-points) on 16 vCPUs (AMD EPYC).", "r²SCAN+U search for the lowest filling of the orbitals, with its SCF unconverged (40 atoms, 8 k-points, spin-polarised, light settings): 15 min on 4 vCPUs (Intel Xeon Platinum 8259CL).", "r²SCAN+U relaxation (40 atoms, 100 k-points, spin-polarised, 17 steps): 45 min on 16 vCPUs (Intel Xeon).", "r²SCAN+U single point, 57 runs: from 17 s (40 atoms, 12 k-points, spin-polarised, light settings) to 20 min (80 atoms, 50 k-points, spin-polarised) on 16 vCPUs, summing to 4.5 h.", "r²SCAN+U relaxation, 3 runs (spin-polarised): from 2.9 min (40 atoms, 3×3×3 k-mesh, 6 steps) to 13 min (80 atoms, 18 k-points, 7 steps) on 16 vCPUs (Intel Xeon), summing to 21 min.", "r²SCAN+U search for the lowest filling of the orbitals (40 atoms, 8 k-points, spin-polarised, light settings): 5.0 min on 16 vCPUs (Intel Xeon).", "r²SCAN+U single point with band energies, 2 runs (40 atoms, 100 k-points, spin-polarised): 2.3 min (bands at 67 k-points) and 2.4 min (bands at 126 k-points) on 16 vCPUs (AMD EPYC).", "Together these used 96 vCPU-hours."]}}